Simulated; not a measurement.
{"formula": "SrCu5Au7", "space_group": "Imm2", "property": "orbital make-up of the electronic states", "method": {"name": "r²SCAN, with Löwdin's projections of the states", "program": "our DFT code", "known_error": "In our tests on 61 crystals, our DFT code and VASP agreed within 0.05 eV on a centre and 1 point on a share nine times in ten, but another choice of orbitals often changes a share by 10 to 60% of itself, and typically moves a centre by 0.1 eV, or by 0.3 for an early metal's d and 0.7 for a metal's p."}, "notes": ["Our DFT code projects the states on free atoms' orbitals, made orthogonal by Löwdin's method, and our own script averages over energy, so counts and shares are approximate.", "A shell's centre is the mean energy of the middle 80% of its filled states, over all its element's atoms, and its marks are the means around their 10% and 90% points. Its count includes its share of the bonds, so a formally empty shell has one too.", "Energies are from the Fermi level, and states are counted down to −12 eV. A shell may have gaps between its marks, so its centre is a mean and needn't be a level. Weight in a distant band can pull a mark far out, and the centre too.", "Densities of states are of both spins, and are converged to about 5%, except beside narrow peaks and in dips. Those at the Fermi level are averaged over about 0.1 eV, so beside a steep edge they take in its tail.", "The empty d shell of Sr is projected on for the shares, and not for the counts.", "The d shell of Sr is wide enough to take in part of the neighbours' states, so its weight at the Fermi level can be too high.", "These states are calculated without spin–orbit coupling, which would split Au 5d."], "caution": "Some of these results are doubtful; see the notes after them.", "structure": {"cell": {"a": 5.231, "b": 9.048, "c": 9.079}, "sites": [["Sr", "2a", 0, 0, 0], ["Cu", "2b", 0, 0.5, 0.2622], ["Cu", "8e", 0.2486, 0.255, 0.2466], ["Au", "2a", 0, 0, 0.3437], ["Au", "2a", 0, 0, 0.6622], ["Au", "2b", 0, 0.5, 0.7227], ["Au", "4d", 0, 0.2885, 0.4922], ["Au", "4d", 0, 0.3441, 0.0019]], "relaxed_in": "r²SCAN", "starting_structure": "a calculated one from the Alexandria database"}, "values": {"filled_shells": {"Cu 3d": {"electrons_per_atom": 9.8, "centre_eV": -2.59, "lower_mark_eV": -4.4, "upper_mark_eV": -1.7}, "Au 5d": {"electrons_per_atom": 9.8, "centre_eV": -4.53, "lower_mark_eV": -6.1, "upper_mark_eV": -2.4}}, "states_at_the_fermi_level_per_eV_per_atom": 0.26, "mean_states_per_eV_per_atom_in_ranges_from_the_fermi_level": {"−1.5 to 0 eV": 0.32, "−0.3 to 0 eV": 0.27, "0 to 0.3 eV": 0.26, "0 to 1.5 eV": 0.28}, "shares_at_the_fermi_level_percent": {"Cu 3d": 14, "Au 5d": 14, "Sr 4d": 8, "the rest": 64}, "states_at_the_fermi_level_per_eV_per_atom_of_its_element": {"Sr 4d": 0.27, "Cu 3d": 0.095, "Au 5d": 0.067}}, "ground_state": {"method": "r²SCAN", "program": "our DFT code", "energy_above_hull_meV_per_atom": 26, "magnetic_order": "none"}, "notes_on_the_results": {"notes": ["Within 1.5 eV of the Fermi level the density of states, per eV and atom and averaged over about 0.1 eV, is highest (0.57) at the lower end of that range. Within 1.5 eV of the Fermi level it is lowest (0.26) at +0.95 eV.", "The rest of the states lies in shells that aren't named, such as most elements' outer s, or in no orbital, as between the atoms. At the Fermi level it is so large that the named shells are a poor description. Most metals' empty p shells aren't projected on, so their neighbours' counts and shares take in part of that weight."]}, "run_times": {"this_property": ["Our DFT code, r²SCAN single point with density of states, 2 runs (13 atoms, 8×8×8 k-mesh, 15×15×15 k-mesh for the density of states): 2.3 to 3.9 min each on 16 vCPUs.", "Of these, the runs added for the analysis of the shells (methods run: r²SCAN) used 37 vCPU-minutes.", "Of these, the runs added for the analysis of the Fermi level (methods run: r²SCAN) used 62 vCPU-minutes.", "A calculation may also rest on runs that weren't added for it."]}}